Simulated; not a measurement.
{"formula": "C14H12CdN6O2S2", "space_group": "P2_1/c", "property": "relaxed structure and formation energy", "method": {"name": "r²SCAN+rVV10", "program": "dft", "known_error": "On molecular and organic crystals with hydrogen in our tests, none with a Hubbard U, it put 14 formation energies 0.1 eV per atom below their measured enthalpies, and made volumes 5% too small, on average. Its competing phases and elements may have used any of our builds. Put on one zero, their energies agreed within 0.13 meV per atom in nine of ten, but about one magnetic run in fifty ended in another state."}, "notes": ["The hull is built from a list of measured and predicted phases of these elements, in the same method. Most of those were relaxed by a learned potential and then loosely by DFT, which in a few left the potential's cell as it was.", "The formation energy leaves out zero-point energy, which matters with so much hydrogen, and in our tests those of compounds rich in N–H bonds lay 0.06 to 0.19 eV per atom below their measured enthalpies.", "An organic compound can lie far above the hull and still keep, since its bonds change only over high barriers.", "The groups are judged by their atoms' distances, and leave out bonds to metals.", "A label such as C1 counts that element's sites, in the structure's order.", "The formation energy is relative to hcp Cd, graphite, O₂ molecules, N₂ molecules, H₂ molecules and orthorhombic S₈.", "Our list of phases has no other structure of this formula, so none was compared.", "The gap in r²SCAN+rVV10 is typically 20 to 30% too narrow, by our tests."], "values": {"formation_energy_eV_per_atom": -0.148, "energy_above_hull_meV_per_atom": 202, "cohesive_energy_eV_per_atom": 4.96, "band_gap_eV": 2.58, "gap_is_direct": false, "least_direct_gap_eV": 2.67, "density_g_per_cm3": 1.92, "volume_Å3_per_atom": 11.03, "magnetic_order": "none", "covalent_groups_of_non_metals_per_formula_unit": {"CNS": 2, "C6H6N2O": 2}, "dimensions_of_bonding": 2, "is_polar": false, "nearest_neighbours_Å": {"N–H": 1.01, "C–H": 1.08, "C–N": 1.17, "C–O": 1.24, "C–C": 1.38, "C–S": 1.63, "Cd–N": 2.32}, "neighbours": {"Cd": "4 N (2 at 2.32 and 2 at 2.35 Å) and 2 S at 2.75 Å [CdN₄S₂ octahedron]", "C1": "1 N at 1.17 Å and 1 S at 1.63 Å (N–C–S 179°)", "C2 and C3": "1 H at 1.08 Å, 1 N at 1.34 Å and 1 C at 1.38 to 1.39 Å (N–C–C 122 to 123°)", "C4 and C5": "1 H at 1.08 Å and 2 C at 1.38 to 1.39 Å (C–C–C 119°)", "C6": "3 C (2 at 1.39 and 1 at 1.50 Å)", "C7": "1 O at 1.24 Å, 1 N at 1.34 Å (O–C–N 122°) and 1 C at 1.50 Å", "O": "1 C at 1.24 Å", "N1": "1 C at 1.17 Å and 1 Cd at 2.35 Å (C–N–Cd 150°)", "N2": "2 C at 1.34 Å (119° apart) and 1 Cd at 2.32 Å", "N3": "2 H at 1.01 and 1.02 Å (118° apart) and 1 C at 1.34 Å", "H1, H2, H3 and H4": "1 C at 1.08 Å", "H5": "1 N at 1.01 Å, facing 1 S at 2.84 Å (N–H···S 154°)", "H6": "1 N at 1.02 Å, facing 1 O at 1.90 Å (N–H···O 177°)", "S": "1 C at 1.63 Å and 1 Cd at 2.75 Å (C–S–Cd 99°)"}, "lowest_mixture_of_other_formulas": [{"formula": "C", "share_of_atoms": 0.306}, {"formula": "NH4CH2O2N", "space_group": "Ibam", "share_of_atoms": 0.297, "formation_energy_eV_per_atom": -0.731, "structure_is_from": "the Materials Project"}, {"formula": "C3H6N6", "space_group": "P2_1/c", "share_of_atoms": 0.225, "formation_energy_eV_per_atom": -0.23}, {"formula": "(NH4)2S5", "space_group": "P2_1/c", "share_of_atoms": 0.068, "formation_energy_eV_per_atom": -0.3, "structure_is_from": "the Materials Project"}, {"formula": "CdS", "space_group": "P6_3mc", "share_of_atoms": 0.054, "formation_energy_eV_per_atom": -0.786, "structure_is_from": "the Materials Project"}, {"formula": "(NH4)2S", "space_group": "Fm-3m", "share_of_atoms": 0.05, "formation_energy_eV_per_atom": -0.377, "structure_is_from": "OQMD"}], "energy_above_that_mixture_meV_per_atom": 202}, "structure": {"cell": {"a": 11.541, "b": 9.365, "c": 8.068, "beta": 110.66}, "sites": [["Cd", "2a", 0, 0, 0], ["C", "4e", 0.0751, 0.1659, 0.4021], ["C", "4e", 0.2159, 0.0382, 0.8388], ["C", "4e", 0.2272, 0.6822, 0.4701], ["C", "4e", 0.322, 0.0128, 0.8005], ["C", "4e", 0.3331, 0.7164, 0.4356], ["C", "4e", 0.3834, 0.6165, 0.3523], ["C", "4e", 0.5001, 0.6559, 0.3216], ["O", "4e", 0.4522, 0.2258, 0.6297], ["N", "4e", 0.0214, 0.2425, 0.9436], ["N", "4e", 0.1706, 0.5558, 0.4246], ["N", "4e", 0.4517, 0.0607, 0.2595], ["H", "4e", 0.1654, 0.1372, 0.7993], ["H", "4e", 0.1845, 0.7431, 0.0338], ["H", "4e", 0.3537, 0.095, 0.7322], ["H", "4e", 0.3772, 0.6808, 0.9735], ["H", "4e", 0.3755, 0.09, 0.2859], ["H", "4e", 0.4875, -0.0383, 0.2976], ["S", "4e", 0.151, 0.0382, 0.3467]], "relaxed_in": "r²SCAN+rVV10", "before_relaxation": {"source": "a measured one from the Crystallography Open Database", "space_group": "P2_1/c", "cell": {"a": 11.786, "b": 9.667, "c": 8.112, "beta": 107.62}, "sites": [["Cd", "2a", 0, 0, 0], ["C", "4e", 0.0729, 0.1732, 0.3889], ["C", "4e", 0.2178, 0.028, 0.8373], ["C", "4e", 0.2202, 0.6857, 0.4624], ["C", "4e", 0.3225, 0.001, 0.7984], ["C", "4e", 0.3255, 0.7193, 0.4266], ["C", "4e", 0.379, 0.6246, 0.3467], ["C", "4e", 0.4947, 0.6646, 0.3131], ["O", "4e", 0.4644, 0.219, 0.6474], ["N", "4e", 0.0257, 0.2346, 0.9312], ["N", "4e", 0.168, 0.5607, 0.4206], ["N", "4e", 0.4511, 0.0702, 0.2575], ["H", "4e", 0.1789, 0.1153, 0.8031], ["H", "4e", 0.1844, 0.7483, 0.0199], ["H", "4e", 0.3539, 0.0663, 0.7344], ["H", "4e", 0.3613, 0.6917, 0.9597], ["H", "4e", 0.3949, 0.1177, 0.2916], ["H", "4e", 0.4636, 0.0004, 0.259], ["S", "4e", 0.1431, 0.0425, 0.3331]]}}, "measured": ["The calculation began from the structure of COD 7702519 (Yang et al., Journal of the Chemical Society, Dalton Transactions, 2001, doi:10.1039/b009129o)."], "notes_on_the_results": {"notes": ["DFT reaches this structure both by itself and after a learned potential has taken the relaxation's first steps. No distortion of lower symmetry was looked for, except any that an order of spins or orbitals brings, so the crystal may be unstable against one.", "Its volume ends 7% smaller than in the measured structure from which it began. The calculation leaves out thermal and zero-point expansion.", "The strongest bonds, judged by their lengths, form layers, and the shortest contact between those is O–H at 1.90 Å. Between atoms other than H it is O–N at 2.92 Å.", "No moments survive from a start with parallel spins.", "The band gap is indirect, from a point near k = (0.33, 0, −0.5) to the zone-boundary point k = (0.5, 0, 0). The least direct gap lies at the zone-boundary point k = (0.5, 0, 0). Here k is in the reciprocal axes of the conventional cell."]}, "run_times": {"relaxation_and_ground_state": ["The learned potential PET-MAD, first guess at the structure, which DFT may not use (74 atoms): 60 s on 4 vCPUs (AMD EPYC).", "r²SCAN+rVV10 single point, 2 runs (74 atoms, 12 k-points, spin-polarised): 16 to 17 s each on 16 vCPUs (AMD EPYC).", "r²SCAN+rVV10 relaxation, 4 runs (74 atoms): from 14 s (18 k-points, 2 steps) to 43 s (12 k-points, 14 steps) on 16 vCPUs (AMD EPYC), summing to 2.0 min.", "r²SCAN+rVV10 single point with band energies, 3 runs (74 atoms, 18 k-points): from 27 s (bands at 47 k-points) to 39 s (bands at 63 k-points) on 16 vCPUs (AMD EPYC), summing to 95 s.", "Together these used 70 vCPU-minutes."]}}